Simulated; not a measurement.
{"formula": "CeNiP", "space_group": "P6_3/mmc", "property": "magnetic ground state among collinear orders", "method": {"name": "r²SCAN", "program": "dft", "known_error": "On compounds of Ce, Yb and the actinides in our tests, it told rightly whether a magnet has a net moment or is an antiferromagnet in 29 of 41, and gave moments to 30 of 43 that have no magnetic order."}, "notes": ["The moments are spins alone, and a site's is that within a sphere whose radius is about 0.4 of its atom's shortest bond.", "A label such as Ce1 counts that element's sites, in the structure's order.", "The polarisation is averaged over about 0.1 eV.", "Moments that are too large can reverse the polarisation's sign, as they do in iron.", "r²SCAN leaves the 4f electron of trivalent Ce at the Fermi level, which can make an insulator a metal. A partly filled 4f shell has several states in r²SCAN, and a calculation can end in one that is up to 0.1 eV per atom above the lowest.", "In our tests r²SCAN made most magnetic metals' net moments too large, a few by over half. A weak moment can be several times too large, and even a large one may not be real.", "The moment on Ce is the spin alone, without the orbital moment, which opposes the spin and is usually larger."], "caution": "Some of these results are doubtful; see the notes after them.", "values": {"magnetic_order": "ferromagnetic", "kind_of_order_is_decided_in_this_method": true, "net_moment_μB_per_formula_unit": 1.01, "magnetisation_T": 0.22, "site_moments_μB": {"Ce1": 0.88, "Ce2": 0.77, "Ni": -0.13}, "spin_polarisation_at_fermi_level_percent": 65, "list_of_orders": [{"order": "parallel spins", "energy_meV_per_magnetic_atom": 0}, {"order": "spins opposed in none of the Ce1–Ce1 pairs at 3.94 Å and half of the Ce1–Ce2 pairs at 4.00 Å", "energy_meV_per_magnetic_atom": 12.9}, {"order": "spins opposed in 1/3 of the Ce1–Ce1 pairs at 3.94 Å and none of the Ce1–Ce2 pairs at 4.00 Å", "energy_meV_per_magnetic_atom": 15.4}]}, "structure": {"cell": {"a": 3.944, "c": 16.009}, "sites": [["Ce", "2a", 0, 0, 0], ["Ce", "2b", 0, 0, 0.25], ["Ni", "4f", "1/3", "2/3", 0.1248], ["P", "4f", "1/3", "2/3", 0.6261]], "relaxed_in": "r²SCAN", "starting_structure": "a calculated one from the Materials Project"}, "ground_state": {"method": "r²SCAN", "program": "dft", "energy_above_hull_meV_per_atom": 7}, "notes_on_the_results": {"notes": ["By their coarse meshes of k-points, the list's energies can be several meV off.", "The crystal lies 7 meV per atom above another structure of this formula, in space group P6_3/mmc too but with its atoms arranged differently.", "This is the lowest state found from eight collinear starts. The list's distances and energies, per Ce, are from rougher runs with fewer k-points, on the structure relaxed from parallel spins. With the two compared states relaxed and with the full k-points, the best other state lies 8.9 meV per Ce higher. The best other state turns over less often than the simplest orders do, as with two layers up and two down. Against parallel spins, one of the simplest lies at +26 meV per Ce with the full k-points, and any that had only a rougher run may lie lower. The list leaves out further states, from +27 up."]}}